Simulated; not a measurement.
{"property": "adsorption energy", "adsorbate": "AsH3", "adsorbate_name": "arsine", "adsorbate_formula": "H3As", "surface": "α-cristobalite SiO₂(101) with 4.9 single silanols per nm²", "series": ["Adsorption of the hydrides of Ge, As, Se and Br on α-cristobalite SiO₂(101) with 4.9 single silanols per nm², changing the element", "Adsorption of the hydrides of group 15 on α-cristobalite SiO₂(101) with 4.9 single silanols per nm², changing the element", "Adsorption of compounds of As on α-cristobalite SiO₂(101) with 4.9 single silanols per nm², changing the ligands", "Adsorption of the compounds MH3 on α-cristobalite SiO₂(101) with 4.9 single silanols per nm², changing the central atom M", "Adsorption of AsH3 on hydroxylated crystalline oxides, changing the oxide", "Adsorption of AsH3 on hydroxylated SiO₂, changing its form and face", "Adsorption of AsH3 on the metals, nitrides and oxides that meet in selective deposition, changing the surface", "Adsorption of AsH3 on α-cristobalite SiO₂(101), changing how the surface is ended"], "definition": "The energy of the slab with one adsorbate, less those of the relaxed clean slab and the free adsorbate, so that a negative one means binding. It has no zero-point, thermal or spin–orbit term.", "method": "Plane-wave PAW DFT, with a dipole correction and Gaussian smearing of 0.01 eV, extrapolated to none. r²SCAN+rVV10 relaxed the slabs at a cutoff of 570 eV with the Γ point. rev-vdW-DF2, RPBE-D3, HSE06-D3 and ωB97M-V are self-consistent single points on those structures, at 510 eV (570 for ωB97M-V). D3 is the dftd3 library's, with zero damping for RPBE and Becke–Johnson damping for HSE06. The free adsorbate is in a box, at Γ. The DFT code's cutoffs are the middle of a smooth edge, and its single points have its search for lower electronic states. The slab's runs have no spin, and that with the adsorbate was tested for a magnetic state.", "slab": "The slab was cut from the bulk crystal, with two sheets of tetrahedra. Its lowest layers are held at the bulk's places, and their cut bonds are capped with H. Its top was annealed with the learned potential PET-MAD-S 1.6, and r²SCAN+rVV10 then chose among several forms. Its cell has 64 O, 32 Si and 16 H, and one adsorbate on one side, which is 0.61 per nm².", "search": "The learned potential PET-MAD with D3 proposed poses from 80 starts and 48 further moves. DFT took a few steps in 10 trials, and went on to relax 4. The search was for the whole molecule, and didn't look for its reactions, whose products may lie much lower. Starts were put in contact, so a barrier may lie between the gas and a structure here.", "known_errors": "Against 14 measured energies of small molecules on hydroxylated silica, r²SCAN+rVV10 failed our check. It missed them by 0.51 eV on average (95% of their mean), mostly binding too strongly, and changes between like cases by 0.30 eV (326%). The other methods' errors in the energies were 83% in rev-vdW-DF2, 78% in RPBE-D3, 101% in HSE06-D3 and 93% in ωB97M-V. All but one of those cases set a powder against the best site of a small patch of glass, which has deep hollows and strained Si. They leave out additions across a Si–O bond, by a rule made after the first results. On quartz, the one crystal, r²SCAN+rVV10's error was 5%. None of those adsorbates had As. In 76 adsorptions of molecules on silicon and, less often, its oxide and nitride, mostly weak ones, the mean differences from our values corrected to CCSD(T) were 8% (0.05 eV) for r²SCAN+rVV10, 10% for rev-vdW-DF2, 12% for ωB97M-V, 15% for RPBE-D3 and 17% for HSE06-D3. In 70 random cases, two searches that were at least as thorough as this one differed by over 0.05 eV in five (by up to 1.2 eV, or about 50%), and in a sixth only one of them found a minimum with the molecule whole. So a lower structure is missed in a few per cent or more. In 25 cases, 1.3 to 2 times the area moved the energy by 0.02 eV on average (1%), and 0.19 at most. In 27 cases on nine crystalline faces, a slab half as thick again moved it by 0.01 eV on average (1%) and 0.08 at most, but on rutile TiO₂(110) the thickness moved it by up to 0.3 eV (12%).", "adsorption_energy_eV": {"r²SCAN+rVV10": -0.29, "rev-vdW-DF2": -0.26, "RPBE-D3": -0.26, "HSE06-D3": -0.38, "ωB97M-V": -0.3}, "agreement": "The 5 functionals agree on the sign. They span 0.12 eV, or 41% of r²SCAN+rVV10's value.", "in_r²SCAN+rVV10": {"geometry": {"about": "A bond here is a distance within 0.4 Å of the sum of two covalent radii, or 0.3 Å with H.", "binding": "No atom of it is within bonding distance of the surface, and it has no ordinary hydrogen bond.", "pair_that_comes_nearest_to_a_bond_ang": {"adsorbate As to surface H": 2.59}, "height_of_its_lowest_As_over_the_outermost_O_ang": 1.47, "its_most_changed_bonds_free_and_adsorbed_ang": {"As–H": [[1.516, 1.509], [1.516, 1.512], [1.516, 1.513]]}, "largest_move_in_the_slab_but_for_H_ang": {"O": 0.16}, "shortest_distance_to_its_periodic_images_ang": 11.01}, "parts_of_the_energy_eV": {"straining_the_slab": 0.04, "straining_the_adsorbate": 0.01, "joining_the_two_in_those_shapes": -0.34}, "rVV10's_term_within_the_whole_eV": -0.13, "bader_charges_e": {"net_on_the_adsorbate's_atoms": 0.04}, "dipole_of_the_free_adsorbate_debye": 0.24, "shift_of_the_vacuum_level_on_adsorption_eV": -0.17, "vibrations": {"about": "Harmonic and unscaled. The slab is fixed. Modes against the surface are rough, and those under 100 cm⁻¹ aren't listed.", "free_per_cm": [2204, 2204, 2187, 1021, 1020, 929], "adsorbed_per_cm": [2239, 2223, 2206, 1017, 1014, 919, 175, 164], "change_of_zero_point_energy_on_adsorption_eV": 0.04}, "structure": {"about": "In Å, from the slab's nearest atom, with z along the outward normal.", "cell_ang": [[12.857, 0.0, 0.0], [-2.052, 12.692, 0.0], [0.0, 0.0, 25.0]], "adsorbate": ["As 2.39 0.42 0.89", "H 3.65 0.14 0.10", "H 2.66 1.90 0.95", "H 3.07 0.15 2.22"], "nearest_atoms_of_the_slab": ["H 0.00 0.00 0.00", "O 4.58 -1.31 -1.93", "Si 3.30 -2.30 -2.02", "O 2.96 -3.01 -0.59", "O 3.37 2.05 -2.59", "O 5.17 3.09 -0.91", "O 1.99 -1.42 -2.37", "O 0.85 1.93 -1.92", "O 5.74 1.04 -2.50", "O -0.75 0.28 -0.54", "Si 4.92 2.42 -2.37", "Si 5.63 -0.53 -2.88", "H 6.08 3.06 -0.58"]}}, "orbital_levels_from_the_vacuum_eV": {"about": "A thin slab's edges differ from a thick crystal's, and may be those of either face. An empty level within 1.2 eV of the vacuum is left out.", "r²SCAN+rVV10": {"clean_slab_over_the_whole_zone": {"highest_filled": -8.31, "lowest_empty": -1.59}, "free_adsorbate": {"highest_filled": -7.06}, "with_the_adsorbate_on_the_mesh": {"highest_filled": -7.29, "lowest_empty": -1.45, "shares_of_those_on_the_adsorbate": [0.85, 0.07]}}, "HSE06": {"clean_slab_over_the_whole_zone": {"highest_filled": -9.17, "lowest_empty": -1.4}, "free_adsorbate": {"highest_filled": -7.54}, "with_the_adsorbate_on_the_mesh": {"highest_filled": -7.75, "lowest_empty": -1.3, "shares_of_those_on_the_adsorbate": [0.86, 0.12]}}}, "runs_below": "They are those on the slab with its adsorbate, and any that ran out of memory. The references' had like inputs, and are left out with their warnings. The first steps were stopped after six on purpose, which the DFT code can call a failure.", "run_times": ["search for poses with the learned potential PET-MAD-S 1.6.0 and D3 (116 atoms): 1,717 s on 16 vCPUs (AMD EPYC).", "r²SCAN+rVV10 first steps from several poses in the DFT code, 3 runs (116 atoms): 141 to 299 s each on 8 vCPUs (AMD EPYC).", "r²SCAN+rVV10 relaxation, 4 runs (116 atoms): 150 to 228 s each on 8 vCPUs (AMD EPYC).", "r²SCAN+rVV10 forces at displaced structures, for vibrations, in the DFT code (116 atoms): 717 s on 8 vCPUs (AMD EPYC).", "r²SCAN+rVV10 single point, 2 runs (116 atoms): 93 to 183 s each on 8 vCPUs (AMD EPYC).", "rev-vdW-DF2 and RPBE single points (116 atoms): 39 s on 8 vCPUs (AMD EPYC).", "HSE06 single point (116 atoms): 18 s on one H200.", "ωB97M-V single point (116 atoms): 19 s on one H200."]}